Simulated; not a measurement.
{"formula": "NiAu3As8", "space_group": "R-3", "property": "Bader charges", "method": {"name": "r²SCAN, with Bader's analysis of the density", "program": "our DFT code", "known_error": "In our tests on over 100 crystals, our DFT code's and VASP's mean charges of an element differed by 0.01 e in the median, and by about 0.3 e at most, in perchlorates, where our DFT code's match a calculation with all the electrons."}, "notes": ["Sites are numbered by element in the order of the structure's list, and are given only where an element's atoms differ by 0.05 e or more.", "A Bader charge is not an oxidation state: in a salt it's usually smaller, and in an alloy it also counts how the atoms share the space.", "Our own script averages the atoms' charges, and gives any maximum of the density on a bond between two like atoms of a non-metal or metalloid to those atoms.", "Electrons between the atoms, as in an electride, count as an atom's unless the density has a maximum there.", "The values leave out spin–orbit coupling."], "values": {"mean_charges_e": {"Ni": 0.14, "Au": -0.25, "As": 0.08}, "charges_of_unlike_sites_e": {"As1": 0.16, "As2": 0.05}, "mean_basin_volumes_Å3": {"Ni": 12.2, "Au": 20.5, "As": 19.4}}, "structure": {"cell": {"a": 8.65, "c": 10.604}, "sites": [["Ni", "3a", 0, 0, 0], ["Au", "9e", 0.5, 0, 0], ["As", "6c", 0, 0, 0.386], ["As", "18f", 0.0154, 0.2443, 0.8777]], "relaxed_in": "r²SCAN", "starting_structure": "a calculated one, made by putting other elements into a structure from the Materials Project or the Crystallography Open Database and relaxing it with the learned potential PET-OMat"}, "ground_state": {"method": "r²SCAN", "program": "our DFT code", "energy_above_hull_meV_per_atom": 38, "magnetic_order": "none"}, "run_times": {"this_property": ["Our DFT code, r²SCAN single point with Bader charges (12 atoms, 432 k-points): 15 s on 16 vCPUs (AMD EPYC)."]}}